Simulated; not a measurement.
{"formula": "ZnGa2S4", "space_group": "I-4", "property": "relaxed structure and ground state", "method": {"name": "B3LYP", "program": "dft", "in_general": "The crystal is relaxed with density functional theory in a plane-wave PAW code, using B3LYP, a hybrid functional that was fitted to molecules, with a fifth of exact exchange, with spin. DFT starts from a learned potential's guess (PET-MAD or PET-OMat) where that lies near the starting structure, and from the starting structure too where the guess goes far. A few collinear magnetic orders are tried wherever a moment survives, and the relaxation keeps the starting symmetry unless such an order lowers it. All this is at 0 K, for perfectly ordered crystals, without zero-point energy, spin–orbit coupling, a Hubbard U or long-range dispersion forces. Here r²SCAN relaxes each crystal first and searches its magnetic orders. B3LYP then relaxes it again on a coarser k-mesh, and its energy is corrected to the usual mesh by the change that r²SCAN shows between the two. In HSE06, where we tested it, that leaves an error of about 2 meV per atom in an insulator, and up to 20 in a metal. Where both functionals give a crystal no moments and a gap of over 0.15 eV, and r²SCAN shows that the coarser mesh displaces its structure, that is corrected in the same way."}, "structure": {"cell": {"a": 5.431, "c": 10.593}, "sites": [["Zn", "2a", 0, 0, 0], ["Ga", "2b", 0, 0, 0.5], ["Ga", "2c", 0, 0.5, 0.25], ["S", "8g", 0.2451, 0.2437, 0.6284]], "relaxed_in": "B3LYP", "starting_structure": "a calculated one from the Materials Project", "before_relaxation": {"space_group": "I-4", "cell": {"a": 5.309, "c": 10.415}, "sites": [["Zn", "2a", 0, 0, 0], ["Ga", "2b", 0, 0, 0.5], ["Ga", "2c", 0, 0.5, 0.25], ["S", "8g", 0.2409, 0.2506, 0.6301]]}}, "values": {"volume_Å3_per_atom": 22.32, "density_g_per_cm3": 3.54, "formation_energy_eV_per_atom": -0.892, "band_gap_eV": 3.51, "least_direct_gap_eV": 3.51, "magnetic_order": "none"}, "notes_on_the_results": {"notes": ["Relaxed ZnGa₂S₄: space group I-4, 7 atoms in the primitive cell, 22.32 Å³ per atom, 3.54 g/cm³", "Neighbours: Zn has 4 S at 2.39 Å [ZnS₄ tetrahedron]. Ga1 has 4 S at 2.32 Å [GaS₄ tetrahedron]. Ga2 has 4 S at 2.31 Å [GaS₄ tetrahedron]. S has 2 Ga at 2.31 and 2.32 Å and 1 Zn at 2.39 Å. The shortest Zn–Ga distance is 3.79 Å and Ga–Ga 3.79 Å.", "Formation energy: −0.892 eV per atom, from hcp Zn (space group P6_3/mmc), α-Ga (space group Cmce) and orthorhombic S₈ (space group Fddd).", "Magnetism: no moments.", "r²SCAN had relaxed the crystal to 20.95 Å³ per atom.", "Band gap (B3LYP): 3.51 eV, direct, at Γ. On this structure r²SCAN's gap is 2.65 eV, and direct."]}, "run_times": {"this_calculation": ["r²SCAN single point, 4 runs (7 atoms): from 4 s (32 k-points) to 10 s (245 k-points) on 4 vCPUs (AMD EPYC), summing to 30 s.", "r²SCAN relaxation (7 atoms, 75 k-points, 3 steps): 9 s on 4 vCPUs (AMD EPYC).", "B3LYP relaxation (7 atoms, 32 k-points, 5 steps): 23 s on 16 vCPUs (Intel Xeon).", "r²SCAN single point with band energies, 4 runs (7 atoms, 75 k-points): from 4 s (bands at 15 k-points) to 8 s (bands at 80 k-points) on 4 vCPUs (AMD EPYC), summing to 22 s.", "B3LYP single point with band energies (7 atoms, 75 k-points, bands at 3 k-points): 25 s on 16 vCPUs (AMD EPYC).", "Together these used 17 vCPU-minutes."]}}